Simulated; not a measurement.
{"formula": "La2Hf2O7", "space_group": "Fd-3m", "property": "the optical frequencies, with the atoms that move in each", "method": {"name": "lattice dynamics at Γ, starting from the crystal as relaxed in HSEsol", "program": "our DFT code", "run_in": "HSEsol", "as_run": ["Our DFT code calculated the vibrations at Γ by perturbation theory in HSEsol, for the relaxed crystal. The force constants come from a coarser k-mesh than usual, and are corrected by the change that r²SCAN shows between the two."], "in_general": "The harmonic frequencies at the zone centre of the primitive cell are calculated in the ground state's own method and magnetic order, for a metal or an insulator. They leave out the longitudinal shift, anharmonicity and the rest of the zone, so they can't show that a crystal is stable. Against 15 or more crystals' measurements, r²SCAN's and HSE06's highest frequency was typically 2 or 3% off, more if soft. Our DFT code gives the force constants, or VASP the forces on displaced atoms, from which our own scripts take them. The scripts impose the crystal's symmetry and the acoustic sum rule, and find the modes."}, "notes": ["Our DFT code calculated the vibrations at Γ by perturbation theory in HSEsol, for the relaxed crystal. The force constants come from a coarser k-mesh than usual, and are corrected by the change that r²SCAN shows between the two."], "structure": {"origin_choice": 2, "cell": {"a": 10.682}, "sites": [["La", "16c", 0, 0, 0], ["Hf", "16d", 0.5, 0.5, 0.5], ["O", "8a", 0.125, 0.125, 0.125], ["O", "48f", 0.4191, 0.125, 0.125]], "relaxed_in": "HSEsol", "starting_structure": "a calculated one from the Materials Project"}, "values": {"lowest_optical_vibration_at_Γ_in_cm⁻¹": 55, "highest_vibration_at_Γ_without_the_longitudinal_shift_in_cm⁻¹": 775}, "notes_on_the_results": {"notes": ["Optical vibrations at Γ in cm⁻¹, each with the element that has the largest share of its kinetic energy: 55 (×3, 98% La), 89 (×3, 49% Hf), 91 (×2, 60% La), 109 (×3, 95% Hf), 135 (×2, 45% O), 138 (×3, 85% La), 171 (×3, 61% Hf), 211 (94% Hf), 244 (×3, 98% O), 253 (×3, 100% O), 270 (85% La), 285 (×3, 98% O), 301 (×3, 56% O), 311 (×3, 100% O), 326 (×2, 100% O), 329 (×2, 50% O), 367 (×3, 92% O), 372 (87% O), 404 (×3, 100% O), 504 (100% O), 512 (×3, 96% O), 530 (×3, 100% O), 580 (×3, 99% O), 595 (×3, 100% O), 775 (×3, 100% O). In a polar crystal these are the transverse frequencies.", "Each element's frequency in cm⁻¹, if one of its atoms moved in every primitive cell, all in step, with the other atoms held, as a root mean square over sites and directions: La 150, Hf 179 and O 440. The root mean square of all the frequencies at Γ, with the three acoustic ones as zero, is 365 cm⁻¹."]}, "run_times": {"this_calculation": ["Our DFT code, HSEsol DFPT Γ-point phonons with their ground state (22 atoms, 16 k-points): 17 min on 16 vCPUs (Intel Xeon).", "Our DFT code, r²SCAN DFPT Γ-point phonons with their ground state, 2 runs (22 atoms): 20 s (16 k-points) and 41 s (3×3×3 k-mesh) on 16 vCPUs.", "Together these used 4.9 vCPU-hours."]}}